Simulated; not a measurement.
{"formula": "MgAl", "space_group": "I4_1/a", "property": "orbital make-up of the electronic states", "method": {"name": "r²SCAN, with Löwdin's projections of the states", "program": "our DFT code", "known_error": "In our tests on 61 crystals, our DFT code and VASP agreed within 0.05 eV on a centre and 1 point on a share nine times in ten, but another choice of orbitals often changes a share by 10 to 60% of itself, and typically moves a centre by 0.1 eV, or by 0.3 for an early metal's d and 0.7 for a metal's p."}, "notes": ["Our DFT code projects the states on free atoms' orbitals, made orthogonal by Löwdin's method, and our own script averages over energy, so counts and shares are approximate.", "A shell's centre is the mean energy of the middle 80% of its filled states, over all its element's atoms, and its marks are the means around their 10% and 90% points. Its count includes its share of the bonds, so a formally empty shell has one too.", "Energies are from the Fermi level, and states are counted down to −17 eV. A shell may have gaps between its marks, so its centre is a mean and needn't be a level. Weight in a distant band can pull a mark far out, and the centre too.", "Densities of states are of both spins, and are converged to about 5%, except beside narrow peaks and in dips. Those at the Fermi level are averaged over about 0.1 eV, so beside a steep edge they take in its tail.", "The rest of the states lies in shells that aren't named, such as most elements' outer s, or in no orbital, as between the atoms. Most metals' empty p shells aren't projected on, so their neighbours' counts and shares take in part of that weight."], "caution": "The crystal's structure or ground state is in some doubt; see the notes after the results.", "values": {"filled_shells": {"Al 3p": {"electrons_per_atom": 3.0, "centre_eV": -2.99, "lower_mark_eV": -6.4, "upper_mark_eV": -0.6}}, "states_at_the_fermi_level_per_eV_per_atom": 0.39, "mean_states_per_eV_per_atom_in_ranges_from_the_fermi_level": {"−1.5 to 0 eV": 0.36, "−0.3 to 0 eV": 0.37, "0 to 0.3 eV": 0.34, "0 to 1.5 eV": 0.38}, "shares_at_the_fermi_level_percent": {"Al 3p": 61, "the rest": 39}, "states_at_the_fermi_level_per_eV_per_atom_of_its_element": {"Al 3p": 0.47}}, "structure": {"origin_choice": 2, "cell": {"a": 10.592, "c": 5.725}, "sites": [["Mg", "16f", 0.0724, 0.1147, 0.4037], ["Al", "16f", 0.1069, 0.0486, 0.8893]], "relaxed_in": "r²SCAN", "starting_structure": "a guess, made by putting other elements into another crystal's structure, and relaxing or resizing it with learned potentials"}, "ground_state": {"method": "r²SCAN", "program": "our DFT code", "energy_above_hull_meV_per_atom": 40, "magnetic_order": "none"}, "notes_on_the_results": {"notes": ["Within 1.5 eV of the Fermi level the density of states, per eV and atom and averaged over about 0.1 eV, is highest (0.48) at the upper end of that range. Within 1.5 eV of the Fermi level it is lowest (0.29) at +0.40 eV.", "The remaining notes are on the crystal's structure and ground state.", "Another structure of this formula, one from the Materials Project in space group P4/mmm, lies 16 meV per atom below the crystal."]}, "run_times": {"this_property": ["Our DFT code, r²SCAN single point with density of states (16 atoms, 7×7×7 k-mesh, 13×13×13 k-mesh for the density of states): 55 s on 16 vCPUs (Intel Xeon)."]}}